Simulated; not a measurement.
{"formula": "CdS2", "space_group": "Pa-3", "property": "large polarons", "method": {"name": "r²SCAN, by Fröhlich's model and Feynman's solution of it, from the band masses, the Born charges and the vibrations at Γ", "program": "dft", "known_error": "In our tests on six simple semiconductors and halides, the electrons' coupling lay within 20% of the value that follows from measurements in five (listed by Devreese, arXiv:cond-mat/0004497) and was half of it in CuCl (whose measured phonon we took from memory), and holes, edges of d or f bands and compounds of Pb, Bi or Po weren't tested."}, "notes": ["Masses are in electron masses, at the polar phonons' energy from each band edge, and α is the Fröhlich coupling. The model leaves out short-range forces, which can trap a carrier whatever its α.", "Here k is in the reciprocal vectors of the cell that is given.", "The remaining notes are on the crystal's structure and ground state.", "The gap in r²SCAN is typically 20 to 30% too narrow, by our tests."], "values": {"electron_frohlich_coupling": 1.28, "electron_polaron_binding_meV": 33, "electron_polaron_mass_m_e": 0.71, "hole_frohlich_coupling": 1.41, "hole_polaron_binding_meV": 37, "hole_polaron_mass_m_e": 0.79, "mean_longitudinal_polar_phonon_meV": 25}, "structure": {"cell": {"a": 6.346}, "sites": [["Cd", "4a", 0, 0, 0], ["S", "8c", 0.4054, 0.4054, 0.4054]], "relaxed_in": "r²SCAN", "starting_structure": "a calculated one from the Materials Project"}, "ground_state": {"method": "r²SCAN", "program": "dft", "energy_above_hull_meV_per_atom": 51, "magnetic_order": "none"}, "notes_on_the_results": {"notes": ["ε∞ is 6.64 and ε₀ is 13.0, and 1/ε∞ − 1/ε₀, as a mean over directions, is 0.0734. The longitudinal polar modes that screen most lie between 21 and 30 meV.", "Electrons, at a point near k = (0.2, 0.2, 0.2): the conductivity mass is 0.56, and α uses ⟨√m⟩² = 0.56. Summed over the polar modes, α is 1.28, and with a mean phonon of 25 meV the length √(ħ/2mω) is 16.3 Å. The polaron is bound by 33.1 meV, and its mass is 0.71.", "Holes, at Γ: the conductivity mass is 0.59, and α uses ⟨√m⟩² = 0.68, over 2 bands. Summed over the polar modes, α is 1.41, and with a mean phonon of 25 meV the length √(ħ/2mω) is 14.8 Å. The polaron is bound by 36.5 meV, and its mass is 0.79. By direction and band, the masses run from about 0.26 to 3.6 or more, so one mass stands for them only roughly."]}, "run_times": {"this_property": ["r²SCAN DFPT Γ-point phonons, permittivity and Born charges with their ground state (12 atoms, 54 k-points, further k-points of its own for the field's response): 17 s on 16 vCPUs (AMD EPYC).", "r²SCAN single point with band energies (12 atoms, 54 k-points, bands at 133 k-points): 13 s on 16 vCPUs (Intel Xeon).", "r²SCAN single point with band energies (12 atoms, 54 k-points, bands at 56 k-points): 11 s on 4 vCPUs (AMD EPYC).", "Together these used 8.7 vCPU-minutes."]}}